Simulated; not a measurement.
{"material": "amorphous Ti₀.₆Zr₀.₄O₂ on GaN", "family": "amorphous insulators on GaN and silicon carbide", "design": {"channel": "GaN", "host": "Ti", "guest": "Zr", "share": 0.4, "nitrogen": 0}, "what": "one cell of amorphous Ti₀.₆Zr₀.₄O₂", "formula": "Ti21Zr14O70", "method": "Quenched from the melt with the learned potential PET-MAD, which also gave the vibrations, and relaxed with its cell in r²SCAN (our DFT code). The gap with vibrations is from one snapshot, so its difference from the gap at rest is noisy. A gap is at Γ. It passes over one filled level for every 20 anions, and up to as many empty ones that are spread over fewer than ten atoms. The optical permittivity is from r²SCAN in VASP.", "check_against_measurements": {"summary": "Barriers for holes were compared with 18 photoemission values from three groups, mostly of simple oxides on GaN. A change of insulator within one group's values was 0.63 eV off, against 1.03 eV for predicting no change, but among the metal oxides alone it was hardly better than predicting no change. Barriers for electrons failed the same check (1.6 eV off, no better than no change), and oxynitrides, the interface's own dipole and the other properties are unchecked.", "properties": {"barrier for holes": {"bar": "missed, with an error in a change of 0.63 eV, where 0.5 was allowed and predicting no change gives 1.03", "least_change_taken_as_resolved": "0.65 eV"}}, "failed": {"barrier for electrons": "an error in a change of 1.63 eV, against a bar of 0.50 and 1.60 for predicting no change"}}, "known_limit": "Against 12 measured cases on GaN and SiC, ten of this method's conduction edges were within about 0.8 eV, as often high as low. MgO's was about 3 eV too low, and that of an oxide of Al and Ti 1.5 eV too high. So a change in the barrier for electrons between insulators was no better than predicting none.", "caveats": ["By our own rule, a cell is partly crystallised if its cations' strongest Bragg peak is over half a perfect crystal's. Glassy ones have 0.15 to 0.4 of it, and some lie between.", "The hybrid's gaps of these glasses can miss those of real films by about 2 eV either way. Silica's is 9.9 eV against a measured 8.9 (Afanas'ev and Stesmans, 2000), and MgO's barriers on GaN are 2.3 eV for holes and 0.1 for electrons, against a measured 1.2 and 2.8 (Supardan and colleagues, 2019)."], "quench_ps": 14.1, "partly_crystallised": false, "density_g_cm3": 4.092, "optical_permittivity_zz": 4.506, "gap_ev": {"r2scan": 3.479, "hse06": 4.666, "dielectric_dependent_pbe0": 5.163, "dielectric_dependent_pbe0_with_vibrations": 5.195}, "cations": {"Ti": {"anions_around": 5.19, "median_bond_angstrom": 1.901}, "Zr": {"anions_around": 6.786, "median_bond_angstrom": 2.151}}, "largest_force_left_ev_angstrom": 0.033, "structure_from_learned_potential": {"lattice_angstrom": [[11.144, 0.0, 0.0], [0.0, 11.144, 0.0], [0.0, 0.0, 11.144]], "sites_fractional": [["Ti", 0.0836, 0.6174, 0.5777], ["O", 0.7535, 0.423, 0.0959], ["Ti", 0.8148, 0.8196, 0.648], ["Zr", 0.3506, 0.9135, 0.9197], ["Ti", 0.2769, 0.7848, 0.3732], ["O", 0.8324, 0.1468, 0.1673], ["O", 0.342, 0.7467, 0.8724], ["Zr", 0.9143, 0.0845, 0.0056], ["Zr", 0.2233, 0.6128, 0.8687], ["O", 0.9314, 0.284, 0.3862], ["Zr", 0.6776, 0.3246, 0.7047], ["O", 0.5325, 0.5611, 0.9865], ["O", 0.9038, 0.7868, 0.2851], ["O", 0.4917, 0.5362, 0.4907], ["O", 0.7228, 0.1322, 0.3706], ["O", 0.826, 0.9068, 0.4653], ["O", 0.7991, 0.7146, 0.7706], ["Ti", 0.6069, 0.1391, 0.9294], ["O", 0.4751, 0.0446, 0.9284], ["O", 0.5106, 0.0809, 0.2477], ["O", 0.005, 0.0412, 0.375], ["Ti", 0.4911, 0.4223, 0.91], ["O", 0.3355, 0.6552, 0.2844], ["Ti", 0.9146, 0.6413, 0.8576], ["Ti", 0.6758, 0.0967, 0.213], ["O", 0.4262, 0.3247, 0.0162], ["Zr", 0.7193, 0.7829, 0.3431], ["O", 0.0656, 0.7315, 0.8449], ["O", 0.0375, 0.0409, 0.1465], ["O", 0.6659, 0.926, 0.6329], ["O", 0.1877, 0.9124, 0.9956], ["O", 0.967, 0.7638, 0.5755], ["O", 0.8072, 0.38, 0.5798], ["O", 0.7085, 0.7001, 0.508], ["Ti", 0.4312, 0.2172, 0.1571], ["O", 0.9798, 0.5756, 0.7024], ["O", 0.9341, 0.2678, 0.0021], ["Zr", 0.451, 0.6578, 0.1146], ["Ti", 0.6792, 0.4754, 0.2268], ["O", 0.0716, 0.7063, 0.1275], ["O", 0.8064, 0.136, 0.5786], ["O", 0.1977, 0.9341, 0.4644], ["Ti", 0.9365, 0.1221, 0.6913], ["Ti", 0.9596, 0.157, 0.274], ["O", 0.4746, 0.3316, 0.7412], ["Ti", 0.4995, 0.9096, 0.2278], ["O", 0.3086, 0.2107, 0.6612], ["O", 0.0508, 0.4638, 0.5213], ["Ti", 0.8163, 0.3597, 0.9579], ["O", 0.2412, 0.9637, 0.7722], ["O", 0.2051, 0.452, 0.2756], ["O", 0.4158, 0.3154, 0.2806], ["O", 0.9847, 0.5134, 0.2001], ["Zr", 0.2239, 0.0584, 0.5969], ["Zr", 0.2023, 0.0559, 0.2915], ["O", 0.3846, 0.7861, 0.491], ["O", 0.3546, 0.4918, 0.8334], ["O", 0.8646, 0.66, 0.0143], ["O", 0.1043, 0.2273, 0.2527], ["O", 0.2168, 0.1683, 0.4398], ["Zr", 0.0648, 0.9176, 0.8159], ["O", 0.6041, 0.1453, 0.7578], ["O", 0.1425, 0.3844, 0.7596], ["O", 0.8507, 0.2613, 0.7749], ["Zr", 0.9738, 0.3927, 0.6984], ["Ti", 0.7148, 0.0174, 0.5035], ["O", 0.6849, 0.9353, 0.207], ["O", 0.2168, 0.5969, 0.6701], ["O", 0.9571, 0.9014, 0.9835], ["O", 0.6362, 0.5007, 0.7066], ["O", 0.8756, 0.4732, 0.8572], ["Ti", 0.0734, 0.8762, 0.1024], ["O", 0.2892, 0.6036, 0.0594], ["Ti", 0.1395, 0.5471, 0.1304], ["Ti", 0.9094, 0.6489, 0.1703], ["O", 0.352, 0.9225, 0.2966], ["Ti", 0.7814, 0.2806, 0.4522], ["O", 0.0319, 0.228, 0.6187], ["Ti", 0.4788, 0.1752, 0.655], ["O", 0.0577, 0.0003, 0.6394], ["O", 0.6972, 0.3752, 0.3499], ["O", 0.1379, 0.8752, 0.2641], ["Zr", 0.1328, 0.3393, 0.4017], ["O", 0.5558, 0.7531, 0.2569], ["O", 0.6521, 0.3238, 0.8966], ["Zr", 0.3831, 0.4806, 0.353], ["O", 0.881, 0.9362, 0.734], ["O", 0.284, 0.4039, 0.4949], ["O", 0.7556, 0.6192, 0.255], ["O", 0.5873, 0.2418, 0.5536], ["O", 0.5235, 0.739, 0.6657], ["O", 0.0113, 0.0928, 0.8492], ["O", 0.4429, 0.846, 0.0805], ["Ti", 0.5027, 0.8698, 0.5677], ["O", 0.6016, 0.1965, 0.0929], ["O", 0.3009, 0.1219, 0.1539], ["Ti", 0.592, 0.6092, 0.5943], ["O", 0.135, 0.7072, 0.4358], ["O", 0.1029, 0.5169, 0.9784], ["O", 0.5203, 0.5172, 0.2221], ["Zr", 0.2977, 0.3985, 0.6814], ["O", 0.7424, 0.0603, 0.9536], ["O", 0.588, 0.9164, 0.4221], ["Zr", 0.0166, 0.8614, 0.4238], ["O", 0.4222, 0.0145, 0.6071]]}, "structure_after_r2scan": {"lattice_angstrom": [[11.267, 0.162, -0.214], [0.162, 11.146, 0.08], [-0.214, 0.08, 11.001]], "sites_fractional": [["Ti", 0.0775, 0.6147, 0.5765], ["O", 0.7546, 0.4249, 0.0922], ["Ti", 0.8149, 0.8142, 0.6497], ["Zr", 0.3503, 0.9186, 0.9194], ["Ti", 0.2743, 0.7868, 0.3755], ["O", 0.8304, 0.1227, 0.1672], ["O", 0.3467, 0.7503, 0.8732], ["Zr", 0.9086, 0.0758, 0.0005], ["Zr", 0.2287, 0.6198, 0.8678], ["O", 0.9283, 0.2871, 0.377], ["Zr", 0.6743, 0.3174, 0.6977], ["O", 0.5317, 0.5596, 0.9879], ["O", 0.9074, 0.7833, 0.2965], ["O", 0.4981, 0.54, 0.4922], ["O", 0.7128, 0.1366, 0.3694], ["O", 0.8231, 0.9127, 0.4661], ["O", 0.8118, 0.7104, 0.7752], ["Ti", 0.6027, 0.1387, 0.9287], ["O", 0.4706, 0.049, 0.9267], ["O", 0.5099, 0.0757, 0.242], ["O", 0.0045, 0.0495, 0.3703], ["Ti", 0.4938, 0.4223, 0.9075], ["O", 0.336, 0.6597, 0.2875], ["Ti", 0.9295, 0.6304, 0.8661], ["Ti", 0.6752, 0.0891, 0.2129], ["O", 0.4309, 0.3235, 0.0115], ["Zr", 0.7234, 0.7811, 0.3447], ["O", 0.0699, 0.7319, 0.8391], ["O", 0.0452, 0.0444, 0.1393], ["O", 0.6663, 0.9254, 0.635], ["O", 0.1915, 0.9048, 0.997], ["O", 0.9629, 0.7597, 0.5765], ["O", 0.8045, 0.3769, 0.5764], ["O", 0.7133, 0.7027, 0.5167], ["Ti", 0.4319, 0.2181, 0.1566], ["O", 0.9838, 0.5676, 0.704], ["O", 0.9263, 0.2579, 0.0135], ["Zr", 0.4496, 0.6616, 0.1121], ["Ti", 0.6794, 0.4813, 0.2202], ["O", 0.0759, 0.7067, 0.1363], ["O", 0.7967, 0.1407, 0.5781], ["O", 0.2009, 0.944, 0.467], ["Ti", 0.9297, 0.1159, 0.6907], ["Ti", 0.9602, 0.1643, 0.2637], ["O", 0.4731, 0.3346, 0.7371], ["Ti", 0.496, 0.908, 0.2375], ["O", 0.3048, 0.2133, 0.6621], ["O", 0.0496, 0.462, 0.5153], ["Ti", 0.8141, 0.3567, 0.9566], ["O", 0.2343, 0.9705, 0.7725], ["O", 0.2167, 0.453, 0.2645], ["O", 0.426, 0.3157, 0.2811], ["O", 0.9965, 0.5129, 0.2097], ["Zr", 0.2107, 0.0682, 0.5993], ["Zr", 0.2002, 0.0617, 0.2896], ["O", 0.3864, 0.7895, 0.494], ["O", 0.3517, 0.4903, 0.8347], ["O", 0.8741, 0.656, 0.0194], ["O", 0.1007, 0.2357, 0.2426], ["O", 0.2117, 0.1776, 0.4366], ["Zr", 0.0648, 0.9139, 0.8131], ["O", 0.6026, 0.1448, 0.7552], ["O", 0.141, 0.3757, 0.7573], ["O", 0.8492, 0.256, 0.7755], ["Zr", 0.9736, 0.3864, 0.6984], ["Ti", 0.7078, 0.018, 0.5042], ["O", 0.6845, 0.9263, 0.2146], ["O", 0.2135, 0.5931, 0.6705], ["O", 0.9603, 0.896, 0.9839], ["O", 0.641, 0.496, 0.7109], ["O", 0.883, 0.4661, 0.8593], ["Ti", 0.0799, 0.8768, 0.1045], ["O", 0.2882, 0.6039, 0.0591], ["Ti", 0.1421, 0.5502, 0.1268], ["Ti", 0.9158, 0.6497, 0.1805], ["O", 0.347, 0.9242, 0.2942], ["Ti", 0.785, 0.2805, 0.4456], ["O", 0.031, 0.2149, 0.6219], ["Ti", 0.4722, 0.1766, 0.6521], ["O", 0.0501, 0.9893, 0.6283], ["O", 0.6955, 0.3798, 0.3449], ["O", 0.1343, 0.8789, 0.2715], ["Zr", 0.1342, 0.3497, 0.388], ["O", 0.558, 0.7493, 0.2614], ["O", 0.653, 0.3194, 0.8943], ["Zr", 0.3901, 0.4811, 0.3537], ["O", 0.8811, 0.9366, 0.733], ["O", 0.2854, 0.4096, 0.4903], ["O", 0.7615, 0.6191, 0.2541], ["O", 0.5743, 0.2412, 0.549], ["O", 0.5305, 0.7394, 0.6715], ["O", 0.0094, 0.0876, 0.8485], ["O", 0.4411, 0.8489, 0.0834], ["Ti", 0.5019, 0.8731, 0.5722], ["O", 0.6031, 0.1942, 0.0938], ["O", 0.2991, 0.1324, 0.1569], ["Ti", 0.5979, 0.6107, 0.5993], ["O", 0.1375, 0.7157, 0.4462], ["O", 0.0973, 0.5311, 0.9692], ["O", 0.5204, 0.5209, 0.2223], ["Zr", 0.2929, 0.3994, 0.6808], ["O", 0.7367, 0.0542, 0.9513], ["O", 0.5815, 0.9182, 0.4241], ["Zr", 0.02, 0.872, 0.4357], ["O", 0.4183, 0.0159, 0.6111]]}, "run_times": ["r²SCAN and HSE06 on the channel's crystal in our DFT code (4 atoms): 11 s on 16 vCPUs (Intel Xeon).", "melt, quench and vibrations of the glass with PET-MAD, 6 runs (105 atoms): 2,243 to 2,755 s each on 4 vCPUs (AMD EPYC).", "r²SCAN relaxation of the glass in our DFT code, 6 runs (105 atoms): 144 to 437 s each on 16 vCPUs (AMD EPYC, Intel Xeon).", "levels of the glass in our DFT code, once with HSE06 and twice with dielectric-dependent PBE0, 6 runs (105 atoms): 324 to 544 s each on 16 vCPUs (AMD EPYC, Intel Xeon).", "melt and quench of the insulator on the channel with PET-MAD, 10 runs (282 atoms): 797 to 4,370 s each on 16 vCPUs (AMD EPYC, Intel Xeon).", "r²SCAN relaxation of the stack in our DFT code, 10 runs (372 atoms): 378 to 1,005 s each on 16 vCPUs (AMD EPYC, Intel Xeon)."]}